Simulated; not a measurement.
{"about": "The threshold displacement energy is the least kinetic energy that one atom of a crystal has to be given for a defect to be left behind. It decides which ions and electrons damage the crystal in plasma etching, ion implantation and electron microscopy, and it depends strongly on the direction of the kick.", "case": "As, bonded to 4 Ga, in GaAs (zinc blende structure), kicked in one direction (about 3° off [1 1 0], 33° from pointing at a bonded neighbour)", "series": ["Displacing As, bonded to 4 Ga, in GaAs (zinc blende structure), as the kick's direction (indexed in cubic axes) changes", "Displacing an atom X, bonded to 4 A, in crystals AX of the zinc blende structure, with the kick's direction fixed (about 3° off [1 1 0], 33° from pointing at a bonded neighbour), as the crystal changes"], "method": "Born–Oppenheimer molecular dynamics in r²SCAN, in VASP (plane waves to 300 eV, the PAW files Ga, As, one mean-value k-point, no spin, and Gaussian smearing of 0.1 eV), in a cell of 144 atoms at the lattice constants of r²SCAN. One atom of the relaxed crystal is given the kick, and our own velocity Verlet integrator moves the atoms on VASP's forces. Friction on the half of the atoms that lie farthest from the kick stands in for the rest of the crystal. A trajectory ends once every atom is back on a site of its own element, though not necessarily its first one, or once the damage has stopped changing. What is left is then relaxed, and counts as damage if an atom is still out of place and the cell lies over 0.5 eV above the perfect one. The kick is raised in strides of 20%, or more while no atom gets far, and the first stride that leaves damage is halved. Where an atom first went over 1.8 bonds and came back, at under two thirds of the threshold, the kicks 9.5% on either side are tried too.", "limits": "The nuclei are classical and start at rest, with no thermal or zero-point motion, which would blur the threshold. The electrons stay in their lowest state without spin, so excited states and doping play no part. The cell as a whole is neutral, though a vacancy and an interstitial in it can take opposite charges. Damage counts as lasting if it's still there at the end, however small the barrier to its healing, so much of it may not survive at room temperature. A stronger kick doesn't always leave more damage, and a narrow window of damage can be missed between the kicks that were tried, or below them.", "tests_of_the_method": "The cell's size, the friction and the rules for ending a trajectory were tested without DFT, on 180 thresholds in eight classical models of Si, diamond, SiC, GaN, CdTe, quartz and MgO, against longer runs in cells of about 4,000 atoms with no friction, and with the damage relaxed in both. Of the thresholds for any damage, 60% were the same and 86% within 20%, but 8% differed by over a factor of 1.5, and those for a vacancy and an interstitial did about as well. In the same models a search in steps of 9.5% found a lower window of damage in a tenth of the cases, a median 30% lower. The PAW files' errors at short range are from two free atoms' energy in r²SCAN, in VASP at 400 eV, less that with all electrons, in PySCF. Of 24 relaxed vacancy–interstitial pairs that were drawn at random (in Al2O3, AlN, GaAs, Ge, MgO, Si3N4, SiC, SiGe, SiO2), and run for 0.5 ps at about 250 K, 24 lasted. ", "lab_check": "In tetrahedral semiconductors this method passed its check against measurements. It sets r²SCAN's least threshold for a vacancy and an interstitial, over 10 to 16 directions, against one study's least threshold for each atom, as measured by irradiation with electrons: Si in Si, 10.4 against 12.9 eV (−19%, Loferski and Rappaport, Phys. Rev. 111, 432 (1958)); Ge in Ge, 9.52 against 14.5 eV (−34%, Loferski and Rappaport, Phys. Rev. 111, 432 (1958)); C in diamond, 31.1 against 35 eV (−11%, Phys. Rev. B 14, 3690 (1976)); C in SiC (3C), 18 against 21 eV (−14%, Limoge, C. R. Physique 9, 370 (2008)); As in GaAs, 10.4 against 10 eV (+4%, Barry et al., IEEE Trans. Nucl. Sci. 37, 1726 (1990)); P in InP, 10.4 against 8 eV (+30%, Massarani and Bourgoin, Phys. Rev. B 34, 2470 (1986)); Ga in GaN, 23.7 against 19 eV (+25%, IEEE Trans. Nucl. Sci. (2002)). The median error is 19%, against a pass mark of 25%. Of the 13 pairs whose measured values differ by a factor of 1.5 or more, 11 are in the right order, against a mark of 80%, and the error in their log ratios is 32% of those ratios' size, against a mark of 50%. Our rule for an empty site was changed after InP's first results had been seen. That is 7 of the 14 atoms that were planned, and the rest were left out for their cost and their little use in chips. Indium in InP wasn't among them, as its two measurements disagree (3 to 4 eV, and 6.7), but our 10.4 eV is at least 55% over both, and with 6.7 the pairs' order would just miss its mark. Our damage may be among any element and has to last only a picosecond or less, whereas a measurement is put down to one element, and sees only defects that last far longer.", "crystal_in_r²SCAN": {"name": "GaAs (zinc blende structure)", "axes_in_which_directions_are_indexed_Å": {"a": [5.67, 0.0, 0.0], "b": [0.0, 5.67, 0.0], "c": [0.0, 0.0, 5.67]}, "volume_per_atom_Å³": 22.78, "masses_Da": {"Ga": 69.72, "As": 74.92}, "shortest_distance_between_the_supercell's_images_Å": 16.5, "the_struck_atom's_bonds_Å": {"Ga": [2.46, 2.46, 2.46, 2.46]}, "the_struck_atom's_Bader_charge": -0.66, "mean_Bader_charges": {"Ga": 0.66, "As": -0.66}}, "direction": {"name": "about 3° off [1 1 0], 33° from pointing at a bonded neighbour", "unit_vector": [0.73, 0.683, -0.04], "atoms_near_its_line": [{"element": "Ga", "ahead_Å": 2.06, "aside_Å": 1.34}, {"element": "As", "ahead_Å": 4.0, "aside_Å": 0.21}, {"element": "Ga", "ahead_Å": 4.01, "aside_Å": 2.45}]}, "threshold_displacement_energy_in_r²SCAN": {"for_any_lasting_damage": {"eV": 26.0, "between_eV": [24.8, 27.1]}, "for_a_vacancy_and_an_interstitial": {"eV": 26.0, "between_eV": [24.8, 27.1]}, "about": "Each is the middle of the two kicks that it lies between. The second needs an empty site: one that is left over when as many sites as possible are each given an atom of their own, within 0.8 of their shortest bond, or 0.65 for an atom of another element that has a nearer site. The second is usually sought up to three times the first, or 153 eV. The first also counts switched bonds and swapped atoms, if they cost over 0.5 eV. Either counts damage among any of the crystal's elements, and not only the struck one."}, "kicks_tried_in_r²SCAN": [{"kick_eV": 6.91, "outcome": "no damage: the crystal healed", "farthest_move_of_the_struck_atom_Å": 1.61, "most_kinetic_energy_of_another_atom_eV": 2.1, "fs": 258, "steps": 49, "drift_in_energy_as_percent_of_the_kick": -0.3}, {"kick_eV": 8.29, "outcome": "no damage: the crystal healed", "farthest_move_of_the_struck_atom_Å": 1.86, "most_kinetic_energy_of_another_atom_eV": 2.4, "fs": 435, "steps": 79, "drift_in_energy_as_percent_of_the_kick": 0.4}, {"kick_eV": 9.95, "outcome": "no damage: the crystal healed", "farthest_move_of_the_struck_atom_Å": 2.12, "most_kinetic_energy_of_another_atom_eV": 2.8, "fs": 455, "steps": 85, "drift_in_energy_as_percent_of_the_kick": 0.9}, {"kick_eV": 11.9, "outcome": "no damage: the crystal healed", "farthest_move_of_the_struck_atom_Å": 2.45, "most_kinetic_energy_of_another_atom_eV": 3.3, "fs": 343, "steps": 71, "drift_in_energy_as_percent_of_the_kick": 0.3}, {"kick_eV": 14.3, "outcome": "no damage: the crystal healed", "farthest_move_of_the_struck_atom_Å": 3.01, "most_kinetic_energy_of_another_atom_eV": 3.8, "fs": 628, "steps": 120, "drift_in_energy_as_percent_of_the_kick": 0.3}, {"kick_eV": 15.7, "outcome": "no damage: the crystal healed", "farthest_move_of_the_struck_atom_Å": 3.51, "most_kinetic_energy_of_another_atom_eV": 4.1, "fs": 658, "steps": 121, "drift_in_energy_as_percent_of_the_kick": -0.8}, {"kick_eV": 17.2, "outcome": "no damage: the crystal healed", "farthest_move_of_the_struck_atom_Å": 4.89, "most_kinetic_energy_of_another_atom_eV": 4.4, "fs": 1024, "steps": 161, "drift_in_energy_as_percent_of_the_kick": 0.3}, {"kick_eV": 18.8, "outcome": "no damage: the crystal healed, after 2 As atoms had changed places", "farthest_move_of_the_struck_atom_Å": 4.85, "most_kinetic_energy_of_another_atom_eV": 4.8, "fs": 797, "steps": 131, "drift_in_energy_as_percent_of_the_kick": -0.9}, {"kick_eV": 20.6, "outcome": "no damage: the crystal healed, after 2 As atoms had changed places", "farthest_move_of_the_struck_atom_Å": 4.89, "most_kinetic_energy_of_another_atom_eV": 5.1, "fs": 691, "steps": 121, "drift_in_energy_as_percent_of_the_kick": 0.3}, {"kick_eV": 24.8, "outcome": "no damage: the crystal healed, after 2 As atoms had changed places", "farthest_move_of_the_struck_atom_Å": 5.38, "most_kinetic_energy_of_another_atom_eV": 5.8, "fs": 1079, "steps": 182, "drift_in_energy_as_percent_of_the_kick": 0.5}, {"kick_eV": 27.1, "outcome": "damage (empty sites: 1 As; atoms between sites or sharing one: 1 As and 1 Ga)", "farthest_move_of_the_struck_atom_Å": 5.46, "most_kinetic_energy_of_another_atom_eV": 6.1, "stored_energy_eV": 8.78, "fs": 1348, "steps": 215, "drift_in_energy_as_percent_of_the_kick": 0.5}, {"kick_eV": 29.7, "outcome": "damage (empty sites: 1 Ga; atoms between sites or sharing one: 1 Ga; atoms on another element's site: 1 As and 1 Ga)", "farthest_move_of_the_struck_atom_Å": 5.81, "most_kinetic_energy_of_another_atom_eV": 6.5, "stored_energy_eV": 7.79, "fs": 1464, "steps": 235, "drift_in_energy_as_percent_of_the_kick": 0.6}], "course_of_the_weakest_damaging_kick_in_r²SCAN": {"kick_eV": 27.1, "columns": ["fs", "the struck atom's distance from its site, Å", "its kinetic energy, eV", "the cell's potential energy, eV"], "rows": [[5.37, 0.45, 25.84, 1.25], [8.15, 0.67, 24.05, 2.98], [12.56, 1.0, 19.85, 6.61], [19.21, 1.43, 15.64, 7.49], [26.37, 1.85, 14.7, 6.06], [40.45, 2.55, 8.58, 11.44], [61.53, 3.26, 5.83, 13.06], [90.04, 4.12, 3.87, 16.43], [133.11, 5.19, 1.16, 19.65], [200.15, 5.36, 0.24, 19.29], [305.67, 5.42, 0.14, 17.45], [455.54, 4.72, 0.46, 16.7], [680.54, 4.36, 0.16, 15.32], [1018.04, 4.65, 0.02, 12.37]], "highest_potential_energy": {"eV": 20.17, "as_percent_of_the_kick": 74, "fs": 179.4, "the_struck_atom's_distance_from_its_site_Å": 5.4}, "most_kinetic_energy_of_another_atom": {"element": "Ga", "eV": 6.14, "fs": 28.2}, "closest_approaches_Å": {"As–As": 1.93, "As–Ga": 1.74, "Ga–Ga": 2.16}, "error_of_the_PAW_files_for_two_free_atoms_that_close_as_percent_of_the_kick": {"As–As": 0.0, "As–Ga": 0.4, "Ga–Ga": 0.0}}, "what_it_leaves_in_r²SCAN": {"kick_eV": 27.1, "the_struck_atom_ends": "between sites, 4.6 Å from its start", "empty_sites": [{"element": "As", "from_the_struck_atom's_site_Å": 0.0}], "atoms_out_of_place": 2, "those_atoms": [{"atom": "the struck As (number 1)", "moved_Å": 4.61, "nearest_site": "Ga", "from_that_site_Å": 1.39, "from_the_nearest_empty_site_or_its_periodic_image_Å": 4.61, "neighbours_Å": [["As", 2.43], ["As", 2.47], ["As", 2.48]]}, {"atom": "another Ga (number 52)", "moved_Å": 2.29, "nearest_site": "Ga", "from_that_site_Å": 2.29, "from_the_nearest_empty_site_or_its_periodic_image_Å": 8.34, "neighbours_Å": [["Ga", 2.66], ["Ga", 2.66], ["Ga", 2.67], ["Ga", 2.67], ["As", 2.79], ["As", 2.8], ["As", 2.83], ["As", 2.92]]}], "atoms_that_took_a_like_atom's_site": 2, "stored_energy_eV": 8.78, "stored_as_percent_of_the_kick": 32}, "energies_by_method": {"about": "Single points in VASP, without spin, on the r²SCAN structures from the kick of 27.1 eV, each less the perfect cell's energy in the same method. They show how far the methods agree on the energies behind the threshold, and aren't thresholds themselves.", "potential_energy_of_its_highest_frame": {"r²SCAN": {"eV": 20.17}, "PBEsol": {"eV": 17.41, "percent_over_r²SCAN": -13.7}, "RPBE": {"eV": 18.18, "percent_over_r²SCAN": -9.9}, "HSE06": {"eV": 20.67, "percent_over_r²SCAN": 2.4}, "with_other_settings": {"r²SCAN on four k-points": {"eV": 20.11, "percent_over_r²SCAN": -0.3}, "r²SCAN at 500 eV, with the PAW files Ga_d_GW, As_GW": {"eV": 20.09, "percent_over_r²SCAN": -0.4}}, "the_methods_agree_on_its_sign": true}, "energy_stored_in_the_relaxed_damage": {"r²SCAN": {"eV": 8.78}, "PBEsol": {"eV": 7.11, "percent_over_r²SCAN": -19.0}, "RPBE": {"eV": 7.09, "percent_over_r²SCAN": -19.2}, "HSE06": {"eV": 8.94, "percent_over_r²SCAN": 1.8}, "with_other_settings": {"r²SCAN on four k-points": {"eV": 8.74, "percent_over_r²SCAN": -0.5}, "r²SCAN at 500 eV, with the PAW files Ga_d_GW, As_GW": {"eV": 8.78, "percent_over_r²SCAN": 0.0}}, "the_methods_agree_on_its_sign": true}, "spin": "In r²SCAN, a start from parallel moments on the atoms around the damage finds no lower state with spin."}, "projectiles_from_r²SCAN's_threshold_for_any_damage": {"about": "The least energy with which each could hand a free atom of this element 26.0 eV, in one head-on collision. These aren't a real ion's thresholds: it loses energy on its way in and pushes on several atoms at once, but in a compound can hand on more by way of another element's atom.", "ions_eV": {"H": 496.0, "He": 135.0, "B": 59.0, "F": 40.3, "Ar": 28.7, "As": 26.0, "Xe": 28.1}, "electron_keV": 570.0}, "structures": {"about": "Lengths are in Å, positions are Cartesian, and atoms are counted from 0.", "primitive_cell": {"symbols": ["Ga", "As"], "cell": [[0.0, 2.8349, 2.8349], [2.8349, 0.0, 2.8349], [2.8349, 2.8349, 0.0]], "positions": [[0.0, 0.0, 0.0], [1.4174, 1.4174, 1.4174]]}, "struck_atom_of_the_primitive_cell": 1, "supercell_in_primitive_vectors": [[-5, 2, 2], [-2, 5, -1], [2, 1, -5]], "struck_atom_of_the_supercell": {"number": 1, "starts_at": [15.592, -9.922, -1.417]}, "supercell_after_the_kick_of_27.1_eV": {"symbols": ["Ga", "As", "Ga", "As", "Ga", "As", "Ga", "As", "Ga", "As", "Ga", "As", "Ga", "As", "Ga", "As", "Ga", "As", "Ga", "As", "Ga", "As", "Ga", "As", "Ga", "As", "Ga", "As", "Ga", "As", "Ga", "As", "Ga", "As", "Ga", "As", "Ga", "As", "Ga", "As", "Ga", "As", "Ga", "As", "Ga", "As", "Ga", "As", "Ga", "As", "Ga", "As", "Ga", "As", "Ga", "As", "Ga", "As", "Ga", "As", "Ga", "As", "Ga", "As", "Ga", "As", "Ga", "As", "Ga", "As", "Ga", "As", "Ga", "As", "Ga", "As", "Ga", "As", "Ga", "As", "Ga", "As", "Ga", "As", "Ga", "As", "Ga", "As", "Ga", "As", "Ga", "As", "Ga", "As", "Ga", "As", "Ga", "As", "Ga", "As", "Ga", "As", "Ga", "As", "Ga", "As", "Ga", "As", "Ga", "As", "Ga", "As", "Ga", "As", "Ga", "As", "Ga", "As", "Ga", "As", "Ga", "As", "Ga", "As", "Ga", "As", "Ga", "As", "Ga", "As", "Ga", "As", "Ga", "As", "Ga", "As", "Ga", "As", "Ga", "As", "Ga", "As", "Ga", "As"], "cell": [[11.3395, -8.5046, -8.5046], [11.3395, -8.5046, 8.5046], [-11.3395, -8.5046, 8.5046]], "positions": [[14.52, -11.0, -2.98], [19.0, -7.75, 0.8], [14.22, -14.09, -0.04], [15.6, -12.7, 1.45], [14.2, -17.03, 2.83], [15.6, -15.59, 4.24], [17.02, -14.15, 2.84], [18.44, -12.75, 4.26], [14.16, -19.85, 5.64], [15.57, -18.43, 7.07], [8.5, -8.49, -5.66], [9.95, -7.1, -4.25], [8.52, -11.3, -2.82], [9.95, -9.91, -1.42], [11.41, -8.5, -2.83], [12.97, -7.31, -1.34], [8.52, -14.17, -0.02], [9.95, -12.75, 1.37], [11.42, -11.33, -0.04], [12.78, -9.95, 1.46], [8.45, -17.05, 2.82], [9.91, -15.7, 4.26], [11.42, -14.29, 2.75], [12.74, -12.81, 4.31], [14.14, -11.39, 2.89], [15.53, -9.95, 4.33], [8.51, -19.78, 5.75], [9.76, -18.29, 7.22], [11.29, -17.17, 5.73], [12.74, -15.66, 7.06], [14.19, -14.22, 5.71], [15.59, -12.76, 7.1], [8.35, -22.53, 8.5], [9.92, -21.23, 9.89], [5.67, -8.52, -2.85], [7.09, -7.09, -1.45], [2.82, -14.15, -0.03], [4.25, -12.77, 1.42], [5.64, -11.34, -0.01], [7.02, -9.84, 1.36], [8.53, -8.48, -0.02], [9.95, -7.1, 1.42], [2.8, -16.97, 2.76], [4.24, -15.65, 4.24], [5.65, -14.24, 2.81], [7.02, -12.8, 4.26], [8.42, -11.26, 2.74], [9.91, -9.9, 4.27], [11.36, -8.51, 2.83], [12.72, -7.09, 4.29], [8.27, -14.48, 5.8], [6.69, -15.93, 7.05], [9.82, -12.87, 4.33], [9.82, -12.83, 7.12], [11.39, -11.27, 5.8], [12.76, -9.84, 7.18], [5.2, -19.4, 8.49], [6.98, -18.48, 10.02], [5.12, -17.62, 5.53], [9.96, -15.59, 9.96], [-0.08, -11.28, -0.11], [1.41, -9.97, 1.4], [2.82, -8.53, 0.01], [4.24, -7.08, 1.4], [5.68, -5.69, -0.02], [7.13, -4.29, 1.35], [-0.02, -14.16, 2.81], [1.43, -12.8, 4.25], [2.83, -11.36, 2.84], [4.24, -9.92, 4.25], [5.64, -8.46, 2.86], [7.08, -7.04, 4.26], [2.82, -14.26, 5.67], [4.19, -12.76, 7.07], [5.63, -11.34, 5.69], [7.07, -9.92, 7.08], [8.47, -8.46, 5.68], [9.82, -6.99, 7.11], [3.22, -17.41, 8.59], [4.23, -15.63, 10.0], [5.57, -14.21, 8.49], [7.07, -12.8, 9.91], [8.45, -11.34, 8.53], [9.89, -9.92, 9.91], [5.63, -17.01, 11.49], [7.12, -15.57, 12.81], [0.01, -5.71, -0.05], [1.39, -4.26, 1.39], [2.84, -2.83, 0.02], [4.27, -1.42, 1.42], [-2.79, -11.35, 2.85], [-1.4, -9.93, 4.28], [0.03, -8.57, 2.85], [1.42, -7.08, 4.24], [2.82, -5.67, 2.81], [4.27, -4.26, 4.18], [-2.81, -14.18, 5.66], [-1.33, -12.84, 7.09], [0.03, -11.38, 5.67], [1.42, -9.92, 7.08], [2.84, -8.49, 5.68], [4.27, -7.05, 7.07], [5.68, -5.58, 5.68], [6.87, -4.01, 7.15], [0.13, -14.31, 8.49], [1.41, -12.78, 9.93], [2.81, -11.34, 8.51], [4.26, -9.94, 9.91], [5.66, -8.49, 8.5], [7.07, -7.07, 9.92], [2.8, -14.19, 11.36], [4.25, -12.77, 12.75], [5.67, -11.37, 11.32], [7.08, -9.93, 12.74], [2.82, -16.98, 14.21], [4.27, -15.58, 15.6], [-0.09, 0.08, 0.01], [1.39, 1.46, 1.37], [-2.8, -5.63, 2.88], [-1.39, -4.2, 4.29], [0.0, -2.83, 2.81], [1.42, -1.39, 4.19], [-5.65, -11.34, 5.69], [-4.2, -9.93, 7.09], [-2.78, -8.47, 5.7], [-1.33, -7.02, 7.08], [0.12, -5.56, 5.68], [1.63, -4.05, 7.0], [-2.77, -11.38, 8.48], [-1.41, -9.93, 9.92], [0.0, -8.51, 8.49], [1.51, -7.12, 9.83], [-2.81, -14.17, 11.33], [-1.46, -12.73, 12.78], [-0.02, -11.36, 11.35], [1.42, -9.93, 12.73], [-0.04, -14.15, 14.18], [1.4, -12.74, 15.57], [-5.66, -5.65, 5.69], [-4.24, -4.23, 7.09], [-5.66, -8.53, 8.49], [-4.24, -7.1, 9.89], [-5.61, -11.4, 11.27], [-4.28, -9.98, 12.74]]}}, "run_times": ["r²SCAN relaxation of the crystal's own cell in VASP (2 atoms): 49 s on 16 vCPUs (AMD EPYC).", "r²SCAN relaxation in VASP (144 atoms): 254 s on 32 vCPUs (Intel Xeon).", "a leg of a r²SCAN trajectory in VASP, 22 runs (144 atoms): 261 to 3,686 s each on 32 vCPUs (AMD EPYC, Intel Xeon).", "r²SCAN relaxation after a trajectory, in VASP, 2 runs (144 atoms): 374 to 775 s each on 32 vCPUs (AMD EPYC).", "single points in VASP (r²SCAN, PBEsol, RPBE), 3 runs (144 atoms): 131 to 468 s each on 32 vCPUs (AMD EPYC).", "single point in VASP (r²SCAN), 7 runs (144 atoms): 123 to 847 s each on 32 vCPUs (AMD EPYC, Intel Xeon).", "single points in VASP (r²SCAN, HSE06), 3 runs (144 atoms): 1,364 to 1,658 s each on 32 vCPUs (AMD EPYC, Intel Xeon).", "r²SCAN single point in VASP, with Bader's charges by critic2 (144 atoms): 173 s on 32 vCPUs (AMD EPYC)."]}